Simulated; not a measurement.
{"formula": "C8H14INO2Si", "space_group": "P2_1", "property": "effective masses", "method": {"name": "r²SCAN+rVV10 without spin–orbit coupling or phonons, as the bare bands' conductivity masses, averaged over each edge's carriers at 300 K", "program": "The DFT code and BoltzTraP2 26.3.1"}, "notes": ["A carrier's mass is the harmonic mean over directions.", "The distance to the next band is the least at one k-point, among the states within 0.1 eV of the edge.", "A density-of-states mass gives the effective density of states at 300 K, and can lie under the conductivity mass where a band isn't parabolic.", "Spin–orbit coupling on its heavy atoms can change the masses markedly.", "Values are capped at 50 mₑ. A heavier mass is only rough, and the interpolation's noise can make it far too light.", "Coordinates of k are in the reciprocal axes of the conventional cell.", "The remaining notes are on the crystal's structure and ground state.", "In a crystal of molecules, the gap in r²SCAN+rVV10 was typically 35 to 45% narrower than by G₀W₀ in our tests.", "With spin–orbit coupling a gap in r²SCAN+rVV10 is usually too narrow, so it needn't be nearer the real one than the gap without."], "values": {"electron_mass_mₑ": 17, "electron_masses_by_direction_mₑ": {"at 4° from the normal to the ab plane": 13, "along b": 20, "at 4° from a": 22}, "electron_density_of_states_mass_mₑ": 9.6, "effective_density_of_conduction_states_at_300_K_per_cm3": 7.5e+20, "conduction_bottom_at": "zone-boundary point k = (0, 0, 0.5)", "distance_to_the_next_conduction_band_eV": 0.0, "hole_mass_mₑ": 4.1, "hole_masses_by_direction_mₑ": {"along b": 1.4, "at 2° from c": "over 50", "at 2° from the normal to the bc plane": "over 50"}, "hole_density_of_states_mass_mₑ": 9.8, "effective_density_of_valence_states_at_300_K_per_cm3": 7.8e+20, "valence_top_at": "zone-boundary point k = (0.5, 0, −0.5)", "distance_to_the_next_valence_band_eV": 0.0}, "structure": {"cell": {"a": 8.27, "b": 7.177, "c": 9.477, "beta": 101.81}, "sites": [["N", "2a", 0.1457, 0.0036, 0.2636], ["H", "2a", 0.0775, 0.1388, 0.0654], ["H", "2a", 0.0819, 0.8927, 0.0563], ["H", "2a", 0.064, 0.0242, 0.5889], ["H", "2a", 0.1569, 0.8189, 0.5429], ["H", "2a", 0.1922, 0.8393, 0.8324], ["H", "2a", 0.21, 0.1672, 0.8601], ["H", "2a", 0.302, 0.2111, 0.537], ["H", "2a", 0.3374, 0.7629, 0.9852], ["H", "2a", 0.3463, 0.2688, 0.0083], ["H", "2a", 0.379, 0.7271, 0.8117], ["H", "2a", 0.3905, 0.2867, 0.8339], ["H", "2a", 0.3837, 0.0306, 0.6575], ["H", "2a", 0.4325, 0.8344, 0.4569], ["H", "2a", 0.4666, 0.5476, 0.551], ["Si", "2a", 0.1734, 0.5037, 0.8579], ["C", "2a", 0.0468, 0.0108, 0.1158], ["C", "2a", 0.0623, 0.9877, 0.369], ["C", "2a", 0.1461, 0.9697, 0.5217], ["C", "2a", 0.2812, 0.7296, 0.8737], ["C", "2a", 0.2914, 0.2859, 0.8944], ["C", "2a", 0.3163, 0.0599, 0.5484], ["C", "2a", 0.3213, 1.0017, 0.2866], ["C", "2a", 0.4117, 0.9844, 0.4397], ["O", "2a", 0.0957, 0.4859, 0.6665], ["O", "2a", 0.3852, 0.0079, 0.1833], ["I", "2a", 0.2003, 0.5106, 0.244]], "relaxed_in": "r²SCAN+rVV10", "starting_structure": "a measured one from the Crystallography Open Database"}, "ground_state": {"method": "r²SCAN+rVV10", "program": "dft", "energy_above_hull_meV_per_atom": 242, "magnetic_order": "none"}, "notes_on_the_results": {"notes": ["Holes, whose edge lies at the zone-boundary point k = (0.5, 0, −0.5): 1.38 mₑ along b, 220 at 2° from c and 280 at 2° from the normal to the bc plane, with a harmonic mean of 4.09. Their density-of-states mass, with all bands and valleys, is 9.85 mₑ. At the edge's own wavevector, the next band lies 0.04 eV lower. Among the states within 0.1 eV of the edge, that vertical distance falls to zero."], "on_the_method": {"known_error": "We have no test on crystals of molecules or on bands as narrow as its electrons' and holes', whose masses depend strongly on the functional, and whose real carriers often hop as small polarons."}}, "run_times": {"this_property": ["r²SCAN+rVV10 single point with band energies, 5 runs (54 atoms, 18 k-points): from 17 s (bands at 33 k-points) to 3.0 min (bands at 320 k-points) on 16 vCPUs, summing to 8.1 min.", "BoltzTraP2, band interpolation and Boltzmann transport (54 atoms, 8 bands, 446 irreducible k-points): 7 s on 4 vCPUs (Intel Xeon).", "Together these used 2.2 vCPU-hours."]}}